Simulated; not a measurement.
{"formula": "MgHgSn2P4", "space_group": "I-4", "property": "effective masses", "method": {"name": "r²SCAN+rVV10 without spin–orbit coupling or phonons, as the bare bands' conductivity masses, averaged over each edge's carriers at 300 K", "program": "The DFT code and BoltzTraP2 26.3.1", "known_error": "In our tests against HSE06 with spin–orbit coupling, r²SCAN's mean masses were 8% off for the electrons of 12 semiconductors and 13% off for the holes of nine, which were mostly too light."}, "notes": ["A carrier's mass is the harmonic mean over directions.", "The distance to the next band is the least at one k-point, among the states within 0.1 eV of the edge.", "Spin–orbit coupling on its heavy atoms can change the masses markedly.", "The remaining notes are on the crystal's structure and ground state.", "Without spin–orbit coupling, a narrow gap in r²SCAN+rVV10 of a compound of Sb, Te, Hg or Tl can be too wide as well as too narrow."], "structure": {"cell": {"a": 5.889, "c": 11.505}, "sites": [["Mg", "2a", 0, 0, 0], ["Hg", "2c", 0, 0.5, 0.25], ["Sn", "2b", 0, 0, 0.5], ["Sn", "2d", 0, 0.5, 0.75], ["P", "8g", 0.2457, 0.2527, 0.6237]], "relaxed_in": "r²SCAN+rVV10", "starting_structure": "a calculated one from the Open Quantum Materials Database"}, "values": {"electron_mass_mₑ": 0.1, "electron_masses_by_direction_mₑ": {"in the ab plane": 0.098, "along c": 0.12}, "electron_density_of_states_mass_mₑ": 0.097, "effective_density_of_conduction_states_at_300_K_per_cm3": 7.5e+17, "conduction_bottom_at": "Γ", "distance_to_the_next_conduction_band_eV": 0.87, "hole_mass_mₑ": 0.52, "hole_masses_by_direction_mₑ": {"in the ab plane": 0.53, "along c": 0.51}, "hole_density_of_states_mass_mₑ": 1.3, "effective_density_of_valence_states_at_300_K_per_cm3": 3.9e+19, "valence_top_at": "Γ", "distance_to_the_next_valence_band_eV": 0.0}, "ground_state": {"method": "r²SCAN+rVV10", "program": "dft", "energy_above_hull_meV_per_atom": 43, "magnetic_order": "none"}, "run_times": {"this_property": ["r²SCAN+rVV10 single point with band energies (8 atoms, 128 k-points, bands at 39 k-points): 12 s on 4 vCPUs (AMD EPYC).", "r²SCAN+rVV10 single point with band energies, 5 runs (8 atoms, 128 k-points): from 12 s (bands at 320 k-points) to 23 s (bands at 199 k-points) on 16 vCPUs (AMD EPYC), summing to 84 s.", "BoltzTraP2, band interpolation and Boltzmann transport (8 atoms, 4 bands, 730 irreducible k-points): 22 s on 4 vCPUs (Intel Xeon).", "Together these used 25 vCPU-minutes."]}}